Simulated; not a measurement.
{"formula": "Ni2AsP", "space_group": "P2_1/c", "property": "orbital make-up of the electronic states", "method": {"name": "r²SCAN, with Löwdin's projections of the states", "program": "our DFT code", "known_error": "In our tests on 61 crystals, our DFT code and VASP agreed within 0.05 eV on a centre and 1 point on a share nine times in ten, but another choice of orbitals often changes a share by 10 to 60% of itself, and typically moves a centre by 0.1 eV, or by 0.3 for an early metal's d and 0.7 for a metal's p."}, "notes": ["Our DFT code projects the states on free atoms' orbitals, made orthogonal by Löwdin's method, and our own script averages over energy, so counts and shares are approximate.", "A shell's centre is the mean energy of the middle 80% of its filled states, over all its element's atoms, and its marks are the means around their 10% and 90% points. Its count includes its share of the bonds, so a formally empty shell has one too.", "Energies are from the Fermi level, and states are counted down to −12 eV, or −17 for As 4s, As 4p and P 3p. A shell may have gaps between its marks, so its centre is a mean and needn't be a level. Weight in a distant band can pull a mark far out, and the centre too.", "Densities of states are of both spins, and are converged to about 5%, except beside narrow peaks and in dips. Those at the Fermi level are averaged over about 0.1 eV, so beside a steep edge they take in its tail.", "The rest of the states lies in shells that aren't named, such as most elements' outer s, or in no orbital, as between the atoms. Most metals' empty p shells aren't projected on, so their neighbours' counts and shares take in part of that weight."], "values": {"filled_shells": {"Ni 3d": {"electrons_per_atom": 8.8, "centre_eV": -2.55, "lower_mark_eV": -4.6, "upper_mark_eV": -1.1}, "As 4s": {"electrons_per_atom": 1.7, "centre_eV": -11.65, "lower_mark_eV": -13.8, "upper_mark_eV": -5.7}, "As 4p": {"electrons_per_atom": 3.6, "centre_eV": -4.39, "lower_mark_eV": -7.7, "upper_mark_eV": -1.2}, "P 3p": {"electrons_per_atom": 3.6, "centre_eV": -4.78, "lower_mark_eV": -7.8, "upper_mark_eV": -1.4}}, "states_at_the_fermi_level_per_eV_per_atom": 0.36, "mean_states_per_eV_per_atom_in_ranges_from_the_fermi_level": {"−1.5 to 0 eV": 0.68, "−0.3 to 0 eV": 0.41, "0 to 0.3 eV": 0.3, "0 to 1.5 eV": 0.39}, "shares_at_the_fermi_level_percent": {"Ni 3d": 54, "As 4p": 18, "P 3p": 17, "As 4s": 4, "the rest": 8}, "states_at_the_fermi_level_per_eV_per_atom_of_its_element": {"Ni 3d": 0.39, "As 4s": 0.051, "As 4p": 0.25, "P 3p": 0.24}}, "structure": {"cell": {"a": 7.093, "b": 6.101, "c": 4.944, "beta": 90.91}, "sites": [["Ni", "4e", 0.087, 0.1983, 0.4909], ["Ni", "4e", 0.3835, 0.6979, 0.4796], ["As", "4e", 0.3775, 0.0701, 0.3116], ["P", "4e", 0.1119, 0.5538, 0.3232]], "relaxed_in": "r²SCAN", "starting_structure": "a calculated one from the Alexandria database"}, "ground_state": {"method": "r²SCAN", "program": "our DFT code", "energy_above_hull_meV_per_atom": 51, "magnetic_order": "none"}, "notes_on_the_results": {"notes": ["Within 1.5 eV of the Fermi level the density of states, per eV and atom and averaged over about 0.1 eV, is highest (1.57) at the lower end of that range. Within 1.5 eV of the Fermi level it is lowest (0.28) at +0.20 eV."]}, "run_times": {"this_property": ["Our DFT code, r²SCAN single point with density of states (16 atoms, 210 k-points, 1,430-point k-mesh for the density of states): 2.4 min on 16 vCPUs (Intel Xeon)."]}}